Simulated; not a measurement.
{"material": "amorphous Si₇₂Ca₁₇Mg₁₁ oxynitride with 59% N", "nominal_atomic_percent": {"Ca": 7.3, "Mg": 4.72, "N": 33.66, "O": 23.39, "Si": 30.93}, "how_its_cells_were_made": "The learned potential PET-MAD-S 1.6 cooled 6 melts of about 101 atoms (starting temperature 3800 to 4200 K) at 83 to 91 K/ps, with its pressure corrected to DFT's, to 45% of their starting temperature, and then to 300 K in a few ps. VASP, in r²SCAN+rVV10 without spin, then relaxed each glass's atoms and volume at 0 K. Springs kept the hot anions from pairing. So fast a quench leaves more disorder than a real glass has, and the composition may really crystallise or unmix.", "cell": "Number 6 of 6. One cell's values scatter about the glass's.", "atoms_in_the_cell": {"Ca": 7, "Mg": 5, "N": 34, "O": 23, "Si": 31}, "structure": {"method": "A learned potential's quench, last relaxed in r²SCAN+rVV10 by our DFT code.", "cubic_cell_side_angstrom": 10.599, "positions_angstrom": {"Ca": [[0.03, 9.31, 3.64], [4.64, 2.0, 10.02], [0.74, 7.42, 9.69], [3.77, 6.18, 8.71], [5.76, 5.81, 0.64], [1.03, 3.5, 9.45], [7.02, 10.55, 8.05]], "Mg": [[7.55, 8.6, 3.31], [0.6, 2.29, 1.74], [4.99, 2.77, 2.74], [4.84, 0.04, 5.16], [1.82, 0.04, 9.8]], "N": [[10.31, 3.91, 3.0], [9.63, 1.27, 7.59], [2.6, 4.05, 4.15], [6.6, 6.83, 2.9], [6.77, 10.42, 3.33], [4.7, 9.42, 1.46], [8.5, 2.3, 0.59], [8.05, 2.03, 3.39], [10.0, 4.69, 0.26], [4.71, 10.08, 9.32], [1.5, 2.28, 6.41], [2.17, 8.09, 5.53], [4.11, 2.7, 6.59], [4.51, 8.03, 7.42], [0.67, 5.63, 5.22], [6.41, 1.22, 5.78], [4.16, 0.95, 3.4], [4.09, 4.58, 1.77], [5.04, 4.22, 4.46], [8.75, 10.52, 1.42], [6.08, 6.45, 5.55], [1.19, 1.25, 3.4], [1.39, 5.56, 2.24], [5.97, 1.45, 1.43], [3.8, 6.67, 3.7], [0.68, 10.44, 5.68], [2.01, 9.18, 8.22], [9.99, 2.56, 5.19], [2.42, 9.29, 3.07], [3.37, 0.0, 6.65], [4.87, 8.75, 4.49], [6.57, 3.97, 6.82], [7.92, 4.65, 4.3], [10.22, 4.12, 7.61]], "O": [[1.07, 6.45, 7.49], [2.27, 5.46, 10.23], [6.38, 6.27, 8.19], [7.63, 4.38, 9.52], [5.08, 4.37, 9.28], [6.04, 1.88, 8.34], [9.52, 8.13, 0.17], [7.55, 4.64, 1.55], [2.04, 3.2, 0.86], [3.19, 5.38, 6.4], [2.64, 1.69, 8.8], [8.75, 0.04, 5.2], [6.9, 8.84, 10.59], [9.57, 9.08, 7.12], [8.88, 8.11, 4.67], [0.31, 1.23, 10.54], [8.71, 10.42, 9.58], [9.09, 6.5, 6.8], [9.28, 6.31, 2.47], [2.59, 0.41, 1.26], [4.7, 7.44, 10.32], [7.21, 8.42, 6.87], [2.08, 8.73, 0.29]], "Si": [[8.46, 4.0, 0.25], [3.28, 8.25, 4.18], [6.44, 4.64, 8.42], [10.35, 5.23, 1.79], [0.81, 1.53, 5.01], [5.84, 2.4, 6.84], [2.61, 0.52, 2.94], [3.61, 3.96, 5.56], [5.43, 7.19, 4.14], [7.64, 1.31, 1.86], [2.5, 4.75, 1.08], [9.77, 0.0, 6.54], [5.36, 0.14, 2.4], [8.69, 7.98, 6.26], [2.99, 9.34, 1.41], [5.24, 8.94, 10.48], [9.34, 0.94, 0.03], [10.3, 2.64, 6.88], [5.94, 7.34, 7.01], [1.07, 4.73, 3.81], [3.85, 5.03, 3.37], [10.4, 5.52, 6.77], [1.94, 6.47, 6.07], [8.45, 9.27, 0.2], [9.02, 3.29, 4.0], [2.88, 1.63, 7.18], [1.91, 9.55, 6.54], [7.83, 5.67, 2.89], [7.47, 0.84, 4.53], [3.79, 9.39, 8.05], [6.5, 4.81, 5.32]]}}, "density": {"method": "The volume that VASP's r²SCAN+rVV10 gave after the learned potential's quench.", "known_error": "It was 4% from the measured density (root mean square) in 45 oxide glasses and dense films.", "g_per_cm3": 2.95}, "thermal_conductivity": {"method": "Calculated by the harmonic theory of Allen and Feldman, in r²SCAN+rVV10 without spin, by our plane-wave PAW DFT code. That relaxed the cell's atoms again at its volume, to 0.003 eV/Å, and found its force constants by perturbation theory, at 500 eV and Γ. They were interpolated to 4×4×4 wavevectors, with the long-ranged forces of the Born charges. A mode's diffusivity sums its couplings to the others by the heat flux, and we gave that sum's delta function a Gaussian's standard deviation of 1.5 meV, which is four spacings of the lower half of the modes. The modes have Bose–Einstein statistics, and the structure is frozen at every temperature. Anharmonicity, the long free paths of sound waves, any electrons' heat and a film's interfaces are left out.", "known_error": "It usually reads low, and it failed its check on films. For about 55 bulk oxide glasses at room temperature, it gave a median 0.8 of the measured value, and 0.65 to 1.1 for eight in ten. About a quarter of those were measured as diffusivities, which we multiplied by our own heat capacities. For 19 oxide and nitride films the median was 0.8 too, but that range was 0.5 to 1.6, and it predicted the changes between one laboratory's films no better than assuming none. In–Zn and In–Ga–Zn oxides read 0.45 to 0.75, and no oxide of Hf or Zr could be checked. Other temperatures are nearly unchecked, and the cold values can be much lower still, as Si₃N₄'s was at 100 K.", "cautions": ["Some of these results are doubtful; see the notes after them."], "at_300_k_w_per_m_k": 1.04, "along_x_y_and_z_at_300_k_w_per_m_k": [1.14, 1.09, 0.899], "by_temperature_w_per_m_k": {"100 K": 0.454, "150 K": 0.675, "200 K": 0.836, "250 K": 0.953, "300 K": 1.04, "400 K": 1.16, "500 K": 1.23, "600 K": 1.28}, "notes_on_the_results": {"cautions": ["In this cell, some interpolated modes away from Γ are imaginary, and are left out.", "In this cell, halving or doubling the Gaussian changes the value at 100 K by 11%."]}}, "dielectric_response": {"method": "Perturbation theory in r²SCAN+rVV10 by our DFT code, on a shifted 2×2×2 mesh, with the ions' part from the harmonic modes at Γ. One soft mode can dominate that part in a cell.", "known_error": "These weren't themselves checked against measurements. In 356 oxide cells both constants were a median 2% above those of a method in VASP, whose static constant erred by about 25% against measured oxides. That one was 1.6 to 1.8 times too high for five of nine films with much La or Zr, and only 0.4 to 0.6 of the four highest measured constants, those of Nb₂O₅, SrTa₂O₆, LaLuO₃ and a bismuth borate.", "electronic_dielectric_constant": 3.46, "static_dielectric_constant": 10.9, "mean_born_charges_e": {"Ca": 2.5, "Mg": 2.07, "N": -2.3, "O": -1.96, "Si": 3.07}}, "run_times": ["r²SCAN+rVV10 relaxation, perturbation theory with a field and Allen–Feldman sums in our DFT code (100 atoms): 379 s on 16 vCPUs (AMD EPYC)."]}